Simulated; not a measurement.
{"formula": "CrNi3As4", "space_group": "P2/m", "property": "Bader charges", "method": {"name": "r²SCAN, with Bader's analysis of the density", "program": "our DFT code", "known_error": "In our tests on over 100 crystals, our DFT code's and VASP's mean charges of an element differed by 0.01 e in the median, and by about 0.3 e at most, in perchlorates, where our DFT code's match a calculation with all the electrons."}, "notes": ["Sites are numbered by element in the order of the structure's list, and are given only where an element's atoms differ by 0.05 e or more.", "A Bader charge is not an oxidation state: in a salt it's usually smaller, and in an alloy it also counts how the atoms share the space.", "Our own script averages the atoms' charges, and gives any maximum of the density on a bond between two like atoms of a non-metal or metalloid to those atoms.", "Electrons between the atoms, as in an electride, count as an atom's unless the density has a maximum there.", "The remaining notes are on the crystal's structure and ground state.", "r²SCAN puts the magnetic metals Cr, Fe and Co too low in energy beside many of their compounds, so one that has been made can seem unstable, most of all where that element is among its competing phases.", "r²SCAN can give a metal moments that are too large, or that the real one lacks, and can choose the wrong order."], "caution": "The crystal's structure or ground state is in some doubt; see the notes after the results.", "values": {"mean_charges_e": {"Cr": 0.95, "Ni": 0.14, "As": -0.34}, "charges_of_unlike_sites_e": {"Ni1": 0.07, "Ni2": 0.19, "Ni3": 0.16, "As1": -0.28, "As2": -0.41}, "mean_basin_volumes_Å3": {"Cr": 10.6, "Ni": 11.1, "As": 18.4}}, "structure": {"cell": {"a": 5.19, "b": 3.602, "c": 6.295, "beta": 90.04}, "sites": [["Cr", "1a", 0, 0, 0], ["Ni", "1d", 0.5, 0, 0], ["Ni", "1f", 0, 0.5, 0.5], ["Ni", "1h", 0.5, 0.5, 0.5], ["As", "2m", 0.2538, 0, 0.3405], ["As", "2n", 0.273, 0.5, 0.828]], "relaxed_in": "r²SCAN", "starting_structure": "a calculated one, made by putting other elements into a structure from the Materials Project or the Crystallography Open Database and relaxing it with the learned potential PET-OMat"}, "ground_state": {"method": "r²SCAN", "program": "our DFT code", "energy_above_hull_meV_per_atom": 43, "magnetic_order": "antiferromagnetic"}, "notes_on_the_results": {"notes": ["The remaining notes are on the crystal's structure and ground state.", "The crystal's relaxation began in space group Pm with 8 atoms in the primitive cell, and ended within 0.03 Å of the higher symmetry of space group P2/m.", "In its magnetic order, a distortion shifts atoms by up to 0.04 Å, which is averaged out in the structure that is given."]}, "run_times": {"this_property": ["Our DFT code, r²SCAN single point with Bader charges (32 atoms, 192 k-points, spin-polarised): 5.0 min on 16 vCPUs (AMD EPYC)."]}}